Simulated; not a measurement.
{"formula": "TlAg2CeBr6", "space_group": "R3", "property": "effective masses", "method": {"name": "r²SCAN+U without spin–orbit coupling or phonons, as the bare bands' conductivity masses, averaged over each edge's carriers at 300 K", "program": "The DFT code and BoltzTraP2 26.3.1"}, "notes": ["A carrier's mass is the harmonic mean over directions.", "The distance to the next band is the least at one k-point, among the states within 0.1 eV of the edge.", "A density-of-states mass is that of one band with both spins which would hold as many carriers.", "Spin–orbit coupling on its heavy atoms can change the masses markedly.", "The moments are held in their order, which a real crystal may have lost at 300 K. Another order, even of nearly the same energy, can halve or double a heavy mass.", "Values are capped at 50 mₑ. A heavier mass is only rough, and the interpolation's noise can make it far too light.", "These masses can depend strongly on the U, and with the same U two codes differed by a quarter in one of our tests. Real carriers in such a crystal may hop as small polarons, which are left out.", "Coordinates of k are in the reciprocal axes of the conventional cell.", "The remaining notes are on the crystal's structure and ground state.", "In our tests on UO₂, CeO₂ and CeF₃, the gap in r²SCAN+U was about 1 to 3 eV too narrow (against the measured gaps in Chen and Kaltsoyannis, J. Phys. Chem. C 126, 11426, 2022; Lukens et al., Chemical Science, 2023; and Itoh et al., Journal of Luminescence, 2009).", "r²SCAN+U can choose the wrong magnetic order, or give one to a crystal that really has none."], "caution": "Some of these results are doubtful; see the notes after them.", "structure": {"cell": {"a": 7.452, "c": 20.375}, "sites": [["Tl", "3a", 0, 0, 0], ["Ag", "3a", 0, 0, 0.1919], ["Ag", "3a", 0, 0, 0.7062], ["Ce", "3a", 0, 0, 0.5181], ["Br", "9b", 0.0032, 0.3481, 0.4484], ["Br", "9b", 0.0766, 0.7385, 0.2781]], "relaxed_in": "r²SCAN+U (U = 1 eV on Ce)", "starting_structure": "a calculated one from the Alexandria database"}, "values": {"electron_mass_mₑ": "over 50", "electron_masses_by_direction_mₑ": {"in the ab plane": "over 50", "along c": "over 50"}, "electron_density_of_states_mass_mₑ": 37, "effective_density_of_conduction_states_at_300_K_per_cm3": 5.6e+21, "conduction_bottom_at": "zone-boundary point k = (0, 0.5, 1)", "distance_to_the_next_conduction_band_of_its_spin_eV": 0.0, "distance_to_the_conduction_bottom_of_the_other_spin_eV": 0.62, "hole_mass_mₑ": 10, "hole_masses_by_direction_mₑ": {"in the ab plane": 13, "along c": 7.8}, "hole_density_of_states_mass_mₑ": 14, "effective_density_of_valence_states_at_300_K_per_cm3": 1.4e+21, "valence_top_at": "zone-boundary point k = (0, 0.5, 1)", "distance_to_the_next_valence_band_of_its_spin_eV": 0.0, "distance_to_the_valence_top_of_the_other_spin_eV": 0.01}, "ground_state": {"method": "r²SCAN+U", "program": "dft", "energy_above_hull_meV_per_atom": 43, "magnetic_order": "ferromagnetic", "kind_of_order_is_decided_in_this_method": false}, "notes_on_the_results": {"notes": ["Electrons, whose edge lies at the zone-boundary point k = (0, 0.5, 1): 460 mₑ in the ab plane and 620 along c, with a harmonic mean of 500. Their density-of-states mass, that of one band with both spins which would hold as many carriers as all their valleys do, is 36.6 mₑ. At the edge's own wavevector, the next band of its spin lies 0.01 eV higher. Among the states within 0.1 eV of the edge, that vertical distance falls to zero. The other spin's edge lies about 0.62 eV higher.", "HSE06 puts the conduction bottom at Γ, so the electrons' masses may differ from these.", "The gap of these bands, 2.11 eV, is well under HSE06's, 3.52, so their edges may be other states than the real ones, or have other shapes.", "The conduction band may be cerium's 4f, which r²SCAN misplaces.", "The remaining notes are on the crystal's structure and ground state.", "The magnetic order is undecided, since the lowest states are too close to rank with confidence. The spins lie 7.5 Å or more apart and hardly couple, so they would be paramagnetic at all but the lowest temperatures."], "on_the_method": {"known_error": "We have no test on magnets or on bands as narrow as its electrons' and holes', whose masses depend strongly on the functional and the U, and whose real carriers often hop as small polarons."}}, "run_times": {"this_property": ["r²SCAN+U single point with band energies, 7 runs (10 atoms, 128 k-points, spin-polarised): from 16 s (bands at 17 k-points) to 3.4 min (bands at 320 k-points) on 16 vCPUs, summing to 9.4 min.", "BoltzTraP2, band interpolation and Boltzmann transport (10 atoms, 8 bands, 545 irreducible k-points): 24 s on 4 vCPUs (Intel Xeon).", "Together these used 2.5 vCPU-hours."]}}